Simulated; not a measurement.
{"material": "amorphous SiO₂/largely crystalline HfO₂ with an oxide layer of 50% Mg and 50% Rb", "family": "dipole layers between amorphous silica and largely crystalline hafnia", "design": {"dopant": "Rb", "codopant": "Mg", "share": 50}, "added_cations_1e14_per_cm2": {"Mg": 3.63, "Rb": 3.63}, "method": "Learned potentials made this structure. NEP89 quenched the two films, and PET-MAD relaxed them, and then, with every mass set to 25 u, melted the middle of the stack at 5000 K, held it at 3200 K for 4.5 ps, cooled it to 1400 K in 9 ps and then to 100 K, and relaxed it. r²SCAN at 500 eV (PAW, Γ point, dipole correction) then relaxed it for up to 12 steps, towards 0.12 eV/Å. Atoms tagged 0 stayed where the potentials put them, and those tagged 2 moved as one body. The undoped stacks' and crystalline oxides' values were calculated beforehand in the DFT code, with the same PAW files. A threshold shift is the vacuum step of a blank, which is the same stack with a layer of HfO₂, less this stack's.", "check_against_measurements": "This method missed its check: for six elements, differences between mean shifts were 0.32 V off, where 0.25 was allowed and predicting no change gives 0.44. That supports a large change's direction, and not its size. The other quantities are unchecked. No measured shift was compared for Rb.", "limits": "There is no silicon channel, gate metal or fixed charge, and the layer was put at the interface by hand. The potentials have no explicit long-range electrostatics. PET-MAD's energies favour large dipoles more than r²SCAN's do, so it probably exaggerates differences between layers. The slab's free faces can set its gap. The melt's height is fixed by an assumed volume for each oxide, which the added thickness mostly repeats.", "note": "This is one small glass. Its step scatters from glass to glass by 0.6 to 1.2 V, depending on the layer, so only the mean of many is a prediction. A state's shares are as the DFT code divides it among the atoms, and another division would give other shares.", "zero_of_the_shifts": "The blank only adds HfO₂ to HfO₂, which should shift nothing, yet its vacuum step lies 0.26 ± 0.05 V from that of the stack with no layer, for an unknown cause. So the zero of these shifts is unsure by about that much, and those from the blank were mostly more negative than the measured ones.", "threshold_shift_of_all_cells_V": {"mean": -1.329, "standard_error": 0.092, "cells": 126, "mean_from_the_stack_with_no_layer": -1.071}, "r2SCAN": {"vacuum_step_hafnia_less_silica_eV": -0.13, "slab_gap_eV": 4.012, "highest_filled_state_shares": {"O": 0.94, "Si": 0.0, "Hf": 0.05, "Mg": 0.01, "Rb": 0.0}, "lowest_empty_state_shares": {"O": 0.63, "Si": 0.18, "Hf": 0.06, "Mg": 0.08, "Rb": 0.05}, "threshold_shift_V": -1.572, "largest_force_left_eV_per_angstrom": 0.171, "dopants": {"Mg": {"effective_coordination_number": 3.8, "oxygen_bond_angstrom": 1.982, "share_of_its_oxygens_on_Si": 0.6, "share_of_its_oxygens_on_Hf": 0.47}, "Rb": {"effective_coordination_number": 6.24, "oxygen_bond_angstrom": 2.935, "share_of_its_oxygens_on_Si": 0.58, "share_of_its_oxygens_on_Hf": 0.54}}, "Si_O_Si_bridges": 44, "oxygens_on_one_Si": 9, "O_O_bonds": 0}, "structure_from_the_learned_potentials": {"cell_angstrom": [10.5, 10.5, 29.0], "elements": "O O O O O Si Si Si Si O Si Si O O O O O O O O Si Si O O Si Si O O O O Si O O Si Si O O Si O O Si Si Si Si O Si O O O O O O Si Si O O O Si O O O O O Si O O O O O Si O O Hf O Hf Hf Hf Hf O O O O O O O O O O O Hf O O O O O O O O O O O O O O Hf Hf Hf O O O O O Hf Hf Hf O O O O O Hf Hf Hf Hf Hf Hf O Hf O Hf Hf O O O O O Hf Hf O O Hf O O O Mg Mg O O Rb O O O Mg Rb O Mg Rb Rb", "tags": "01101001111001001110010101100011110000111111101110000111000000000011100122111121112121122122212112121221121221212121121212212222112211112122211211111111111111", "positions_angstrom": [[1.5, 6.109, 8.816], [1.789, 2.835, 12.63], [0.723, 10.486, 12.044], [9.453, 1.032, 5.489], [8.7, 0.098, 12.608], [4.208, 8.184, 6.494], [9.647, 2.476, 6.284], [9.335, 5.814, 11.515], [1.152, 9.231, 13.065], [3.648, 9.548, 10.713], [7.302, 4.372, 9.804], [3.072, 6.487, 8.682], [7.533, 4.379, 8.185], [0.095, 4.953, 12.252], [8.498, 3.562, 5.87], [2.8, 2.696, 7.808], [2.291, 1.527, 10.157], [2.011, 4.052, 10.391], [10.208, 8.593, 13.451], [9.347, 2.106, 7.847], [7.524, 4.675, 6.599], [0.672, 3.835, 13.416], [7.769, 8.031, 7.928], [4.212, 2.81, 11.503], [6.704, 9.218, 7.958], [0.412, 7.242, 9.123], [8.036, 4.938, 12.672], [3.265, 4.152, 5.724], [8.193, 6.123, 6.214], [9.105, 8.671, 5.688], [2.602, 2.814, 11.166], [6.508, 2.518, 12.846], [9.322, 0.32, 9.966], [5.787, 2.261, 11.465], [9.963, 10.041, 6.0], [0.976, 9.902, 5.481], [5.645, 8.907, 6.772], [2.952, 1.328, 8.673], [5.69, 0.639, 11.205], [9.9, 3.195, 14.129], [9.048, 9.658, 13.924], [2.568, 8.358, 10.637], [9.802, 0.652, 11.507], [6.984, 6.109, 12.119], [10.208, 6.718, 10.446], [2.338, 2.895, 6.251], [9.75, 2.264, 11.506], [3.411, 7.0, 10.21], [6.43, 5.495, 10.654], [3.351, 7.867, 7.847], [0.69, 3.065, 6.119], [9.98, 10.101, 7.622], [4.397, 5.188, 6.362], [4.958, 10.247, 10.079], [5.921, 9.154, 9.389], [8.261, 7.069, 11.758], [5.934, 4.643, 6.159], [2.359, 10.478, 6.096], [3.961, 5.355, 7.93], [3.424, 9.337, 5.674], [2.252, 0.192, 7.728], [2.692, 1.472, 5.501], [4.458, 0.77, 8.936], [8.807, 7.499, 6.821], [10.143, 7.243, 7.684], [4.354, 6.725, 5.747], [1.304, 8.544, 9.608], [8.867, 4.633, 10.311], [6.642, 2.945, 10.215], [9.003, 0.622, 8.404], [7.481, 0.161, 7.974], [2.01, 8.17, 12.148], [3.882, 4.975, 23.09], [5.032, 3.224, 23.515], [2.914, 8.518, 19.428], [7.814, 4.837, 19.338], [2.778, 5.07, 16.095], [3.114, 8.657, 15.943], [10.282, 3.234, 23.519], [1.585, 10.284, 19.836], [6.514, 4.91, 17.771], [1.373, 5.32, 17.567], [2.59, 3.232, 23.466], [4.814, 9.379, 15.329], [5.353, 4.975, 21.701], [7.096, 8.834, 17.607], [1.866, 8.384, 17.625], [5.352, 8.477, 21.699], [10.279, 10.233, 23.514], [7.929, 8.315, 19.417], [7.837, 10.231, 23.464], [7.879, 8.481, 21.507], [5.353, 1.478, 21.696], [9.882, 7.73, 16.351], [2.587, 10.229, 23.462], [3.657, 0.916, 17.641], [4.046, 3.5, 16.035], [2.631, 1.484, 21.507], [8.937, 3.3, 18.832], [2.63, 8.482, 21.502], [5.949, 6.774, 13.117], [5.029, 10.228, 23.512], [5.027, 6.726, 23.514], [1.58, 4.572, 14.54], [8.88, 9.459, 16.739], [1.218, 10.234, 21.989], [2.759, 1.408, 19.45], [7.88, 4.98, 21.509], [10.278, 6.73, 23.515], [6.649, 6.758, 19.835], [7.836, 6.734, 23.465], [3.944, 5.266, 17.788], [6.471, 3.228, 21.989], [5.125, 3.393, 17.744], [1.221, 3.234, 21.991], [3.788, 6.727, 19.782], [9.673, 8.85, 18.654], [7.882, 1.483, 21.508], [6.863, 10.193, 19.779], [7.839, 3.231, 23.466], [2.617, 5.028, 19.382], [3.88, 8.477, 23.087], [9.13, 8.48, 23.092], [0.233, 7.144, 18.036], [6.467, 6.727, 21.99], [9.133, 4.98, 23.093], [2.586, 6.732, 23.458], [3.885, 1.477, 23.09], [1.299, 6.777, 19.84], [5.326, 10.254, 18.163], [6.468, 10.229, 21.989], [0.102, 8.482, 21.702], [6.589, 3.234, 19.905], [3.915, 3.224, 19.277], [3.329, 6.813, 15.351], [4.388, 8.447, 17.833], [9.134, 1.483, 23.094], [7.852, 1.64, 19.22], [0.103, 1.486, 21.703], [2.631, 4.977, 21.505], [1.216, 6.731, 21.986], [8.842, 0.659, 17.828], [9.612, 0.038, 15.166], [0.102, 4.982, 21.7], [6.025, 8.337, 14.292], [8.396, 2.949, 12.905], [1.519, 3.148, 19.821], [2.045, 9.513, 14.391], [3.475, 5.65, 12.574], [6.27, 1.627, 17.849], [7.809, 8.899, 14.645], [9.004, 6.412, 18.861], [0.12, 3.685, 10.438], [0.127, 2.354, 16.728], [4.175, 10.209, 19.789], [5.223, 6.621, 18.434], [8.417, 5.646, 15.407], [4.083, 1.389, 14.305]]}, "structure_after_r2SCAN": {"cell_angstrom": [10.5, 10.5, 29.0], "elements": "O O O O O Si Si Si Si O Si Si O O O O O O O O Si Si O O Si Si O O O O Si O O Si Si O O Si O O Si Si Si Si O Si O O O O O O Si Si O O O Si O O O O O Si O O O O O Si O O Hf O Hf Hf Hf Hf O O O O O O O O O O O Hf O O O O O O O O O O O O O O Hf Hf Hf O O O O O Hf Hf Hf O O O O O Hf Hf Hf Hf Hf Hf O Hf O Hf Hf O O O O O Hf Hf O O Hf O O O Mg Mg O O Rb O O O Mg Rb O Mg Rb Rb", "tags": "01101001111001001110010101100011110000111111101110000111000000000011100122111121112121122122212112121221121221212121121212212222112211112122211211111111111111", "positions_angstrom": [[1.5, 6.109, 8.816], [1.788, 2.853, 12.538], [0.743, 10.55, 11.928], [9.453, 1.032, 5.489], [8.737, 0.381, 12.572], [4.208, 8.184, 6.494], [9.647, 2.476, 6.284], [9.292, 5.847, 11.477], [1.06, 9.265, 12.936], [3.658, 9.551, 10.725], [7.287, 4.394, 9.803], [3.072, 6.487, 8.682], [7.533, 4.379, 8.185], [0.092, 4.971, 12.116], [8.498, 3.562, 5.87], [2.8, 2.696, 7.808], [2.283, 1.536, 10.135], [2.106, 4.092, 10.313], [10.07, 8.693, 13.226], [9.347, 2.106, 7.847], [7.524, 4.675, 6.599], [0.638, 3.85, 13.273], [7.769, 8.031, 7.928], [4.228, 2.806, 11.447], [6.704, 9.218, 7.958], [0.418, 7.265, 9.114], [8.076, 4.952, 12.609], [3.265, 4.152, 5.724], [8.193, 6.123, 6.214], [9.105, 8.671, 5.688], [2.622, 2.837, 11.11], [6.513, 2.555, 12.812], [9.298, 0.312, 9.951], [5.796, 2.271, 11.44], [9.963, 10.041, 6.0], [0.976, 9.902, 5.481], [5.645, 8.907, 6.772], [2.952, 1.328, 8.673], [5.708, 0.645, 11.194], [9.901, 3.155, 13.99], [8.974, 9.782, 13.788], [2.568, 8.371, 10.608], [9.857, 0.769, 11.418], [6.972, 6.116, 12.136], [10.188, 6.775, 10.426], [2.338, 2.895, 6.251], [9.843, 2.372, 11.314], [3.418, 7.013, 10.198], [6.385, 5.479, 10.677], [3.351, 7.867, 7.847], [0.69, 3.065, 6.119], [9.98, 10.101, 7.622], [4.397, 5.188, 6.362], [4.966, 10.25, 10.08], [5.918, 9.15, 9.385], [8.202, 7.094, 11.696], [5.934, 4.643, 6.159], [2.359, 10.478, 6.096], [3.961, 5.355, 7.93], [3.424, 9.337, 5.674], [2.252, 0.192, 7.728], [2.692, 1.472, 5.501], [4.458, 0.77, 8.936], [8.807, 7.499, 6.821], [10.143, 7.243, 7.684], [4.354, 6.725, 5.747], [1.328, 8.565, 9.552], [8.85, 4.706, 10.24], [6.663, 2.942, 10.19], [9.003, 0.622, 8.404], [7.481, 0.161, 7.974], [1.941, 8.174, 12.082], [3.446, 4.714, 22.773], [4.596, 2.963, 23.198], [2.614, 8.258, 19.176], [7.473, 4.614, 19.066], [2.666, 5.106, 15.875], [2.852, 8.79, 15.912], [9.846, 2.972, 23.202], [1.182, 9.969, 19.54], [6.225, 4.747, 17.469], [1.089, 5.142, 17.222], [2.154, 2.97, 23.148], [4.755, 9.41, 15.518], [4.917, 4.714, 21.384], [6.84, 8.578, 17.219], [1.563, 8.11, 17.385], [4.916, 8.216, 21.381], [9.843, 9.972, 23.196], [7.582, 8.067, 19.096], [7.401, 9.97, 23.147], [7.443, 8.22, 21.19], [4.917, 1.217, 21.379], [9.579, 7.527, 16.045], [2.152, 9.967, 23.144], [3.018, 0.119, 17.145], [3.945, 3.514, 15.664], [2.196, 1.222, 21.189], [8.535, 3.035, 18.602], [2.194, 8.221, 21.184], [5.976, 6.72, 13.214], [4.594, 9.966, 23.194], [4.591, 6.464, 23.196], [1.513, 4.69, 14.314], [8.673, 9.299, 16.497], [0.782, 9.972, 21.671], [2.422, 0.998, 19.118], [7.445, 4.718, 21.192], [9.842, 6.469, 23.198], [6.311, 6.513, 19.551], [7.4, 6.473, 23.147], [3.636, 4.981, 17.661], [6.035, 2.966, 21.672], [4.855, 3.236, 17.442], [0.785, 2.973, 21.673], [3.378, 6.453, 19.588], [9.35, 8.599, 18.401], [7.446, 1.222, 21.191], [6.494, 9.906, 19.418], [7.404, 2.97, 23.148], [2.157, 4.722, 19.096], [3.444, 8.215, 22.77], [8.694, 8.219, 22.775], [-0.086, 6.897, 17.731], [6.031, 6.466, 21.672], [8.698, 4.719, 22.776], [2.15, 6.471, 23.14], [3.45, 1.216, 22.772], [0.874, 6.456, 19.54], [5.059, 9.925, 17.69], [6.033, 9.968, 21.672], [-0.334, 8.221, 21.385], [6.12, 3.026, 19.534], [3.439, 2.756, 18.723], [3.241, 6.892, 15.279], [4.136, 8.111, 17.706], [8.698, 1.221, 22.776], [7.399, 1.399, 18.937], [-0.332, 1.225, 21.385], [2.195, 4.716, 21.187], [0.78, 6.47, 21.668], [8.481, 0.46, 17.616], [9.616, -0.033, 15.099], [-0.334, 4.72, 21.383], [5.945, 8.254, 14.5], [8.419, 2.886, 12.768], [1.108, 2.949, 19.536], [1.932, 9.564, 14.258], [3.521, 5.647, 12.54], [5.825, 1.368, 17.483], [7.65, 9.104, 14.436], [8.64, 6.146, 18.466], [0.19, 3.866, 10.304], [-0.092, 2.218, 16.66], [3.839, 10.052, 19.427], [4.844, 6.349, 18.282], [8.174, 5.23, 15.402], [3.975, 1.282, 14.126]]}, "run_times": ["melt and quench of 2 cells with the learned potential PET-MAD, 64 runs (158 atoms): 4,064 to 5,571 s each on 4 vCPUs (AMD EPYC).", "r²SCAN relaxation, 126 runs (158 atoms): 115 to 1,168 s each on 16 vCPUs (AMD EPYC, Intel Xeon).", "HSE06 single point, 4 runs (158 atoms): 514 to 966 s each on 16 vCPUs (AMD EPYC, Intel Xeon)."]}